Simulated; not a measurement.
{"formula": "Bi2Se3", "space_group": "Pnma", "property": "point defect", "of": {"defect": "Zr on Bi's site", "site": ["Bi", "4c", 0.0147, 0.25, 0.171]}, "method": {"name": "DD-RSH-CAM supercell at one k-point, with the atoms held where r²SCAN+rVV10 left them after a search in PBEsol, and corrected for its size", "program": "VASP 6.6.1, with our DFT code for the band gap and the permittivities, and pydefect 0.10.1 for the correction", "known_error": "Seventeen donors' levels were 0.19 eV from measured ones on average, but the six deeper than 0.1 eV were 0.4 off and the worst 1.7."}, "notes": ["Charges from +2 to −1 were calculated, in a supercell of 60 atoms whose images lie 11.5 Å apart. There, at one mean-value k-point, away from Γ, VASP relaxed eleven defect structures with PBEsol, and then, with r²SCAN+rVV10, the best at each charge that the defect held. A relaxation stops, often at its first step in the second functional, once it is predicted to gain under 4 meV more in the first or 8 meV in the second, and that gain is counted. One that runs out of steps may have up to 50 meV left. The size correction (after Kumagai and Oba) uses a static permittivity of 19 to 109 by axis. Of two sites it is on the one that is lowest at a charge of +1, by 0.20 eV in PBEsol. Its other charges were started only there, and on another site its levels may differ.", "VASP then ran DD-RSH-CAM on four of the defect's structures and on the perfect cell, with the atoms held. Those are the states that were stable in r²SCAN or might become so, and the hybrid hasn't tested any other charge. The valence-band top is the perfect cell's highest level, moved by r²SCAN's step from its k-point to the true top, and the gap of 1.5 eV is DD-RSH-CAM's by our DFT code. These values leave out spin–orbit coupling, which narrows the ground state's gap by 0.48 eV. DD-RSH-CAM's share of exact exchange falls from 100% at short range to 7% at long range, which is the inverse of the crystal's electronic permittivity, and is half way between at 0.4 Å.", "A shallow level's depth isn't the hybrid's own, since the model takes its mass and permittivity from the study in r²SCAN.", "The remaining notes are on the crystal's structure and ground state.", "A real form can lie above another if it is made at high pressure or temperature. DFT can also misrank two forms, as r²SCAN puts rutile above anatase, and hcp Co above bcc.", "Without spin–orbit coupling, the gap in r²SCAN+rVV10 of a compound of Pb, Bi or Po can be far wider than the real one, as it is in PbTe and Bi₂Te₃.", "With spin–orbit coupling a gap in r²SCAN+rVV10 is usually too narrow, so it needn't be nearer the real one than the gap without."], "caution": "Some of these results are doubtful; see the notes after them.", "structure": {"cell": {"a": 11.963, "b": 4.121, "c": 11.541}, "sites": [["Bi", "4c", 0.0147, 0.25, 0.171], ["Bi", "4c", 0.3449, 0.25, 0.9614], ["Se", "4c", 0.0534, 0.25, 0.633], ["Se", "4c", 0.2161, 0.25, 0.3027], ["Se", "4c", 0.3745, 0.25, 0.5531]], "relaxed_in": "r²SCAN+rVV10", "starting_structure": "a measured one from the Crystallography Open Database"}, "values": {"host_band_gap_eV": 1.47, "stable_charges": [2, 1, 0], "transition_levels": [{"charges": "+2/+1", "above_valence_band_eV": 0.18, "below_conduction_band_eV": 1.29}, {"charges": "+1/0", "above_valence_band_eV": 1.47, "below_conduction_band_eV": 0.0, "kind": "shallow donor"}]}, "ground_state": {"method": "r²SCAN+rVV10", "program": "our DFT code", "energy_above_hull_meV_per_atom": 11, "magnetic_order": "none"}, "notes_on_the_results": {"notes": ["As the Fermi level rises through the gap, the defect's charge goes from +2 to +1, then 0. (+2/+1) lies 0.18 eV above the valence-band top and 1.29 eV below the conduction-band bottom. (+1/0) is shallow: no deeper state of its electron was found, and a hydrogen-like model with a calculated band mass of 0.41 free-electron masses binds it by under 0.01 eV. No negative state was found to be stable in the gap (though the crossing (+1/−1) lies only 0.18 eV inside the conduction band).", "Counting from the valence-band top, the study from r²SCAN+rVV10's energies, in HSE06's gap of 1.5 eV, has (+1/0) shallow, under 0.01 eV from the conduction-band bottom by a hydrogen-like model.", "At a charge of +1, it has 7 Se at 2.71 to 3.06 Å, where Bi had 6 Se at 2.80 to 3.17 Å, and lies 0.3 Å off the site. At a charge of +2, with one unpaired electron and 54% of the atoms' spin on three Se, it has 7 Se at 2.68 to 2.94 Å, where Bi had 6 Se at 2.80 to 3.17 Å, and lies 0.4 Å off the site.", "Where Zr has a partly filled d or f shell, its levels are less sure, since its structures and spins are r²SCAN's, and a hybrid too can misplace such a shell. That near the valence-band top, and at so high a charge, (+2/+1) may not lie in the gap at all, given the error of the correction for the cell's size. At a charge of −1 the extra electrons spread widely from each of the search's usual starting structures that settled in PBEsol, whose conduction band lies too low. So four distorted starting structures were relaxed again at a k-point where that band lies 0.31 eV higher. The lowest structure that kept those electrons localised gave no such state back at the usual k-point, with its atoms held. A DX centre isn't ruled out.", "Places off the site weren't searched at a charge of +1, and so small an ion may lie lower at one. Only the nearest neighbours are listed, so longer bonds may be left out.", "The remaining notes are on the crystal's structure and ground state.", "The crystal lies 11 meV per atom above another structure of this formula, a measured one (COD 9011965) in space group R-3m.", "The ground state's band edges weren't searched for again with spin–orbit coupling, so its gap with that may be too wide."]}, "run_times": {"this_property": ["Our DFT code, r²SCAN DFPT permittivity and Born charges with their ground state (20 atoms, 40 k-points, further k-points of its own for the field's response): 2.7 min on 16 vCPUs (AMD EPYC).", "Our DFT code, RPA@r²SCAN dielectric matrix at one q-point with its ground state (20 atoms, 2 k-points, 2,373 empty bands, 100 eV screening cutoff): 1.8 min on 16 vCPUs (AMD EPYC).", "Our DFT code, DD-RSH-CAM single point (20 atoms, 32 k-points): 4.0 min on 32 vCPUs (AMD EPYC).", "Our DFT code, DD-RSH-CAM's screened stand-in single point with band energies (20 atoms, 32 k-points, bands at 5 k-points): 5.9 min on 32 vCPUs (AMD EPYC).", "Our DFT code, r²SCAN single point (20 atoms, 20 k-points): 21 s on 4 vCPUs (AMD EPYC).", "Our DFT code, r²SCAN single point (20 atoms, 84 k-points): 16 s on 16 vCPUs (AMD EPYC).", "Our DFT code, r²SCAN single point with band energies, 4 runs (20 atoms, 20 k-points): from 13 s (bands at 22 k-points) to 20 s (bands at 55 k-points) on 16 vCPUs (AMD EPYC), summing to 68 s.", "Our DFT code, r²SCAN single point with band energies (20 atoms, 32 k-points, bands at 4 k-points): 22 s on 4 vCPUs (AMD EPYC).", "Our DFT code, HSE06 single point with band energies (20 atoms, 32 k-points, bands at 5 k-points): 4.8 min on 32 vCPUs (AMD EPYC).", "Our DFT code, r²SCAN DFPT Γ-point phonons, permittivity and Born charges with their ground state (20 atoms, 40 k-points, further k-points of its own for the field's response): 4.8 min on 16 vCPUs (AMD EPYC).", "pydefect, finite-size charge corrections, 16 runs: 2 s each on 4 vCPUs, summing to 32 s.", "Its runs, timed or not, include those on the perfect crystal, and the semilocal search for the defect's structures."]}}